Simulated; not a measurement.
{"formula": "Ca2Al", "space_group": "C2/m", "property": "electric field gradients and quadrupole couplings", "method": {"name": "r²SCAN", "program": "dft", "known_error": "In our tests on 74 crystals, 83 quadrupole couplings of various elements lay typically 10% from the measured ones, and within 25% four times in five, though small ones can be far off."}, "notes": ["The gradients are for atoms at rest. Vzz is the tensor's principal value of largest size. A coupling is the size of eQVzz/h, for the isotope's tabulated quadrupole moment Q (Stone, IAEA, INDC(NDS)-0833, 2021). A site's number counts its element's sites in the structure's order."], "caution": "Some of these results are doubtful; see the notes after them.", "structure": {"cell": {"a": 15.708, "b": 4.353, "c": 6.189, "beta": 101.37}, "sites": [["Ca", "4i", 0.0819, 0, 0.2928], ["Ca", "4i", 0.3453, 0, 0.1715], ["Al", "4i", 0.2664, 0, 0.6245]], "relaxed_in": "r²SCAN", "starting_structure": "a calculated one from the Alexandria database"}, "values": {"sites": {"Ca1": {"Vzz_1e21_V_per_m2": 2.32, "asymmetry": 0.64, "isotope": "43Ca", "quadrupole_coupling_size_MHz": 2.29, "highest_NQR_line_MHz": 0.469}, "Ca2": {"Vzz_1e21_V_per_m2": 1.79, "asymmetry": 0.67, "isotope": "43Ca", "quadrupole_coupling_size_MHz": 1.76, "highest_NQR_line_MHz": 0.36}, "Al": {"Vzz_1e21_V_per_m2": -0.79, "asymmetry": 0.97, "isotope": "27Al", "quadrupole_coupling_size_MHz": 2.79, "highest_NQR_line_MHz": 0.74}}}, "ground_state": {"method": "r²SCAN", "program": "dft", "energy_above_hull_meV_per_atom": 40, "magnetic_order": "none"}, "notes_on_the_results": {"notes": ["By Löwdin's projections, Al's p orbital along the axis of Vzz holds 0.82 electrons, and the two across it 1.00 each on average. These counts move charge from anions to cations, so they compare only between sites with like neighbours, and to about 0.03 electron. In our tests an imbalance of under 0.2 electron followed the gradient poorly.", "At Ca1 and Ca2, a coarser mesh of k-points may change the gradient by up to a quarter, or by 0.04 × 10²¹ V/m² where it is small.", "Where the asymmetry is near 1, Vzz's sign and axis say little."]}, "run_times": {"this_property": ["r²SCAN single point with electric field gradients, 2 runs (6 atoms): 12 s (1,024 k-points) and 15 s (2,112 k-points) on 16 vCPUs (Intel Xeon).", "r²SCAN single point (6 atoms, 540 k-points): 13 s on 16 vCPUs (Intel Xeon).", "Together these used 11 vCPU-minutes."]}}